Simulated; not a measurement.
{"formula": "In2Se3", "space_group": "Imm2", "property": "Seebeck coefficient against doping and temperature", "of": {"carriers": "electrons"}, "method": {"name": "Boltzmann equation at a constant relaxation time, on HSE06's bands with spin–orbit coupling, as our own script fitted them to its levels and r²SCAN's", "program": "The DFT code and BoltzTraP2 26.3.1", "known_error": "In our tests on 16 doped crystals with gaps under 1 eV in r²SCAN, it missed 66 measured coefficients by 20 μV/K in the median, and nine in ten by under 70."}, "notes": ["BoltzTraP2 interpolated the bands from 258 k-points that symmetry leaves distinct, and misses further points near the edges by about 1 meV.", "Each mass is that of one parabolic band with as many electrons and the same conductivity or Seebeck coefficient.", "The values without an axis are for grains of all orientations side by side.", "While one sign of carrier conducts, the coefficient depends on how the relaxation time changes with energy, and not on its length. The second set of values has scattering in proportion to the density of states, which in doped crystals missed measurements by more, nearly always falling short, and sometimes had the wrong sign.", "The highest power factor is sought among the dopings of 10¹⁷ to 10²¹ per cm³ that give the coefficient the carriers' own sign, and leave the Fermi level within 0.5 eV of the gap.", "Doping only moves the Fermi level in the static crystal's bands, which is crude at 10²¹ per cm³. Phonon drag and polarons are left out, and whether the crystal can be so doped or so heated isn't calculated."], "caution": "Some of these results are doubtful; see the notes after them.", "values": {"net_doping_per_cm3": [1e+18, 1e+19, 1e+20, 1e+21], "seebeck_coefficient_microvolt_per_K": {"300 K": [-249, -91, -25, null], "600 K": [-339, -159, -50, null], "900 K": [-396, -208, -75, null]}, "seebeck_coefficient_with_scattering_by_density_of_states_microvolt_per_K": {"300 K": [-199, -55, -6, null], "600 K": [-283, -108, -13, null], "900 K": [-334, -149, -23, null]}, "seebeck_coefficient_by_axis_microvolt_per_K": {"a": {"300 K": [-249, -91, -25, null], "600 K": [-339, -159, -51, null], "900 K": [-396, -209, -78, null]}, "b": {"300 K": [-249, -91, -24, null], "600 K": [-339, -158, -48, null], "900 K": [-395, -207, -73, null]}, "c": {"300 K": [-249, -91, -25, null], "600 K": [-340, -159, -50, null], "900 K": [-396, -209, -75, null]}}, "conductivity_over_relaxation_time_1e18_per_ohm_m_s": {"300 K": [0.18, 1.7, 12, null], "600 K": [0.17, 1.6, 12, null], "900 K": [0.16, 1.5, 11, null]}, "conductivity_over_relaxation_time_by_axis_1e18_per_ohm_m_s": {"a": {"300 K": [0.2, 1.9, 13, null], "600 K": [0.19, 1.8, 13, null], "900 K": [0.17, 1.6, 13, null]}, "b": {"300 K": [0.17, 1.5, 11, null], "600 K": [0.15, 1.4, 10, null], "900 K": [0.14, 1.3, 10, null]}, "c": {"300 K": [0.18, 1.7, 12, null], "600 K": [0.17, 1.6, 12, null], "900 K": [0.16, 1.5, 11, null]}}, "undoped_seebeck_coefficient_microvolt_per_K": {"600 K": -640, "900 K": -433}, "undoped_seebeck_coefficient_with_scattering_by_density_of_states_microvolt_per_K": {"600 K": -930, "900 K": -616}, "undoped_seebeck_coefficient_by_axis_microvolt_per_K": {"a": {"600 K": -334, "900 K": -210}, "b": {"600 K": -976, "900 K": -672}, "c": {"600 K": -794, "900 K": -549}}, "undoped_conductivity_over_relaxation_time_1e18_per_ohm_m_s": {"600 K": 9.4e-05, "900 K": 0.0063}, "undoped_conductivity_over_relaxation_time_by_axis_1e18_per_ohm_m_s": {"a": {"600 K": 0.00012, "900 K": 0.0082}, "b": {"600 K": 7.2e-05, "900 K": 0.0048}, "c": {"600 K": 8.7e-05, "900 K": 0.0058}}, "undoped_carriers_of_each_sign_per_cm3": {"600 K": 470000000000000.0, "900 K": 3.4e+16}, "fermi_level_above_the_conduction_band_bottom_eV": {"300 K": [0.0, 0.1, 0.42, null], "600 K": [-0.07, 0.08, 0.41, null], "900 K": [-0.16, 0.04, 0.4, null]}, "conductivity_mass_in_electron_masses": {"300 K": [0.15, 0.17, 0.24, null], "600 K": [0.17, 0.18, 0.24, null], "900 K": [0.18, 0.19, 0.25, null]}, "seebeck_mass_in_electron_masses": {"300 K": [0.14, 0.15, 0.18, null], "600 K": [0.15, 0.15, 0.18, null], "900 K": [0.16, 0.16, 0.19, null]}, "highest_power_factor_over_relaxation_time_1e10_W_per_m_K2_s": {"300 K": 1.5, "600 K": 4.1, "900 K": 7.4}, "doping_at_that_power_factor_per_cm3": {"300 K": 5e+18, "600 K": 1e+19, "900 K": 3e+19}, "seebeck_coefficient_at_that_power_factor_microvolt_per_K": {"300 K": -135, "600 K": -134, "900 K": -135}, "gap_of_these_bands_eV": 1.14}, "structure": {"cell": {"a": 4.084, "b": 12.31, "c": 5.777}, "sites": [["In", "4d", 0, 0.1584, 0], ["Se", "2a", 0, 0, 0.2767], ["Se", "4d", 0, 0.3473, 0.2102]], "relaxed_in": "r²SCAN+rVV10", "starting_structure": "a guess, made by putting other elements into another crystal's structure, and relaxing or resizing it with learned potentials"}, "ground_state": {"method": "r²SCAN+rVV10", "program": "dft", "energy_above_hull_meV_per_atom": 14, "magnetic_order": "none"}, "notes_on_the_results": {"notes": ["The bands are r²SCAN's, corrected by a fit to HSE06's own levels at 55 k-points. Near the edges the fit misses a point that is left out of it by about 2 meV, on average.", "The bands have a gap of 1.14 eV, against a gap of 0.67 eV in r²SCAN with spin–orbit coupling.", "Within 0.3 eV of their bottom, the conduction bands have minima at Γ (one valley).", "The undoped values hang on the gap, and the coefficient above all on the assumption that electrons and holes have the same relaxation time. At 600 and 900 K they hold only for a perfect crystal, since a real one's defects can outnumber so few carriers. At 600 K the coefficient can be tens of μV/K off, since the sums count no state over 18 kT from the Fermi level. At 300 K the gap is too wide for the sums to give them.", "A null Seebeck coefficient at one doping is where the Fermi level would lie over 0.5 eV beyond the gap, which wasn't calculated.", "The remaining notes are on the crystal's structure and ground state.", "The crystal lies 14 meV per atom above another structure of this formula, one built by analogy with a form of In₂S₃, in space group I4_1/amd.", "Another structure of this formula, a measured one (COD 2106380) in space group P6_1, lies 10 meV per atom below the crystal.", "At its size, the gap in r²SCAN+rVV10 is typically 20 to 40% too narrow, by our tests, and can be under half the real one."]}, "run_times": {"this_property": ["r²SCAN single point, 2 runs (5 atoms): 4 s (64 k-points) and 12 s (243 k-points) on 4 vCPUs.", "r²SCAN single point with band energies, 2 runs (5 atoms, 144 k-points): 8 s (bands at 8 k-points) and 21 s (bands at 163 k-points) on 4 vCPUs.", "r²SCAN+SOC single point with band energies, 3 runs (5 atoms, 135 k-points): from 9 s (bands at 50 k-points) to 20 s (bands at 102 k-points) on 16 vCPUs (AMD EPYC), summing to 47 s.", "r²SCAN+SOC single point with band energies, 3 runs (5 atoms, 135 k-points): from 23 s (bands at 16 k-points) to 26 s (bands at 12 k-points) on 4 vCPUs (AMD EPYC), summing to 75 s.", "Gaussian-process model of a hybrid's correction to the bands, 3 runs: 1 to 2 s each on 4 vCPUs (Intel Xeon), summing to 4 s.", "HSE06+SOC single point with band energies, 2 runs (5 atoms, 36 k-points, light settings): 71 s (bands at 19 k-points) and 73 s (bands at 24 k-points) on 16 vCPUs (AMD EPYC).", "BoltzTraP2, band interpolation and Boltzmann transport (5 atoms, 8 bands, 258 irreducible k-points): 11 s on 4 vCPUs (Intel Xeon).", "BoltzTraP2, band interpolation and search for valleys (5 atoms, 8 bands, 258 irreducible k-points): 9 s on 4 vCPUs (Intel Xeon).", "Together these used 61 vCPU-minutes."]}}